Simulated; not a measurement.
{"formula": "Ti2Ir2Sn", "space_group": "P4/mbm", "property": "Mössbauer parameters", "of": {"nucleus": "119Sn"}, "method": {"name": "r²SCAN", "program": "dft", "known_error": "In our tests its isomer shifts missed 27 measured ones by 0.12 mm/s on average, and its splittings were typically a quarter off, and too large for tin(II)."}, "notes": ["The parameters are for atoms at rest. Velocities are for the γ ray of 23.87 keV. The splitting has the sign of eQVzz, for the excited level's tabulated quadrupole moment Q of −132 mb (Stone, IAEA, INDC(NDS)-0833, 2021).", "The isomer shift is against CaSnO₃ or SnO₂, from the density at the nucleus by a straight line that is fitted to the measured shifts of 27 sites. How well it ranks similar crystals hasn't been tested.", "Spin–orbit coupling is left out, which can move the gradients at and beside Ir and Sn. In our tests it moved some heavy elements' by next to nothing, and Bi's in Bi₂Se₃ by over half."], "values": {"sites": {"Sn": {"isomer_shift_mm_per_s": 1.64, "quadrupole_splitting_mm_per_s": -0.41, "Vzz_1e21_V_per_m2": 4.98, "asymmetry": 0, "Vzz_axis": "along c (towards a neighbouring Sn)"}}}, "structure": {"cell": {"a": 7.463, "c": 2.976}, "sites": [["Ti", "4g", 0.1596, 0.6596, 0], ["Ir", "4h", 0.3673, 0.8673, 0.5], ["Sn", "2b", 0, 0, 0.5]], "relaxed_in": "r²SCAN", "starting_structure": "a calculated one from the Open Quantum Materials Database"}, "ground_state": {"method": "r²SCAN", "program": "dft", "energy_above_hull_meV_per_atom": 62, "magnetic_order": "none"}, "notes_on_the_results": {"notes": ["By Löwdin's projections, Sn's valence shell holds 1.41 s and 3.00 p electrons, of which the p orbital along the axis of Vzz holds 0.88 electrons, and the two across it 1.06 each on average. These counts move charge from anions to cations, so they compare only between sites with like neighbours, and to about 0.03 electron. In our tests an imbalance of under 0.2 electron followed the gradient poorly. In a few test crystals an s electron was worth about +3.6 mm/s of shift, and a p electron −0.4."]}, "run_times": {"this_property": ["r²SCAN single point with electric field gradients (10 atoms, 2,304 k-points): 21 s on 16 vCPUs (AMD EPYC).", "r²SCAN single point with electric field gradients (10 atoms, 1,100 k-points): 32 s on 4 vCPUs (AMD EPYC).", "r²SCAN single point (10 atoms, 550 k-points): 31 s on 4 vCPUs (AMD EPYC).", "Together these used 9.8 vCPU-minutes."]}}